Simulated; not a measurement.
{"formula": "BaPt4In4", "space_group": "P4_2/nmc", "property": "Bader charges", "method": {"name": "r²SCAN, with Bader's analysis of the density", "program": "our DFT code", "known_error": "In our tests on over 100 crystals, our DFT code's and VASP's mean charges of an element differed by 0.01 e in the median, and by about 0.3 e at most, in perchlorates, where our DFT code's match a calculation with all the electrons."}, "notes": ["A Bader charge is not an oxidation state: in a salt it's usually smaller, and in an alloy it also counts how the atoms share the space.", "Our own script averages the atoms' charges, and gives any maximum of the density on a bond between two like atoms of a non-metal or metalloid to those atoms.", "Electrons between the atoms, as in an electride, count as an atom's unless the density has a maximum there.", "The values leave out spin–orbit coupling."], "structure": {"origin_choice": 2, "cell": {"a": 6.808, "c": 8.856}, "sites": [["Ba", "2a", 0.75, 0.25, 0.75], ["Pt", "8g", 0.25, 0.0532, 0.5713], ["In", "8g", 0.25, 0.0006, 0.876]], "relaxed_in": "r²SCAN", "starting_structure": "a calculated one from the Alexandria database"}, "values": {"mean_charges_e": {"Ba": 1.41, "Pt": -1.05, "In": 0.7}, "mean_basin_volumes_Å3": {"Ba": 27.2, "Pt": 25.9, "In": 18.6}}, "ground_state": {"method": "r²SCAN", "program": "our DFT code", "energy_above_hull_meV_per_atom": 26, "magnetic_order": "none"}, "run_times": {"this_property": ["Our DFT code, r²SCAN single point with Bader charges (18 atoms, 200 k-points): 42 s on 4 vCPUs (AMD EPYC)."]}}